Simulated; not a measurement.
{"series": "A metal's adatom takes a ligand from the terrace and desorbs (the metal and its face: Au on Au(111); the atoms of that element that it already has: 1; its other ligands, which are O atoms: 0; the atoms of that element on the cell's terrace: 1)", "what_changes": "the element that it takes", "about": "These values are gathered from the members' own records, and the series may have further members that aren't given here. A pair of members is compared in the methods that have both. The methods disagree on it if two put it in opposite orders, each by more than any stated margin, and it's otherwise too close to tell if one is within that margin. Signs are counted likewise. A percentage is null where the mean size is within the margin. Agreement between methods doesn't show that they're right.", "quantities": [{"quantity": "the barrier to the ligand's uptake, from the lowest earlier minimum, in eV", "methods_and_checks": ["Plane-wave PAW DFT on slabs in the DFT code, with no zero-point terms. A learned potential proposed the structures, r²SCAN+rVV10 converged them, and any other method is a single point on those. This sort of step hasn't been checked against measurements. In a related check of 14 measured bonds of H, O, Cl and I atoms to metals, r²SCAN+rVV10 overbound by a mean 12% (28% in the four with a halogen), where RPBE erred by 5%. RPBE has no dispersion term, so can put a state that dispersion binds, as it does a large adsorbed molecule, far too high. The methods' agreement is therefore also counted without it. Each member's path starts from just one arrangement. So a difference of several tenths of an eV, or as much as a barrier itself, may only reflect the side from which the ligand comes, or a missed path."], "members": [{"member": "F", "note": "Its own record lists a doubt. The barrier counts from before a move of 2.9 Å to the path's start, whose own saddle wasn't located. ", "r²SCAN+rVV10": 0.36, "rev-vdW-DF2": 0.3, "RPBE": 0.31}, {"member": "Cl", "note": "Its own record lists a doubt. Its path ends 0.17 eV above the lowest adsorbed product found.", "r²SCAN+rVV10": 0.1, "rev-vdW-DF2": 0.09, "RPBE": 0.07}, {"member": "Br", "note": "Its own record lists a doubt. Its saddle is very loose, or another motion's. The barrier's saddle is that of the approach across the terrace, with the new bond's atoms still 5.7 Å apart. The new bond forms over another saddle than the barrier's, which r²SCAN+rVV10 puts at +0.05 eV from the surface before the step.", "r²SCAN+rVV10": 0.08, "rev-vdW-DF2": 0.05, "RPBE": 0.02}], "agreement": {"margin": 0.03, "all methods but RPBE": {"on_each_member's_sign": {"agree": 3, "disagree": 0}, "on_each_pair's_order": {"agree": 2, "disagree": 0, "too_close_to_tell": 1}}, "all methods": {"on_each_member's_sign": {"agree": 2, "disagree": 0, "too_close_to_tell": 1}, "on_each_pair's_order": {"agree": 2, "disagree": 0, "too_close_to_tell": 1}}, "rev-vdW-DF2 against r²SCAN+rVV10": {"on_each_member's_sign": {"agree": 3, "disagree": 0}, "on_each_pair's_order": {"agree": 2, "disagree": 0, "too_close_to_tell": 1}, "mean_difference": -0.0333, "mean_absolute_difference_as_percent_of_the_mean_size": 18.5, "mean_absolute_difference_in_changes_between_members_as_percent_of_their_mean_size": 17.9}, "RPBE against r²SCAN+rVV10": {"on_each_member's_sign": {"agree": 2, "disagree": 0, "too_close_to_tell": 1}, "on_each_pair's_order": {"agree": 2, "disagree": 0, "too_close_to_tell": 1}, "mean_difference": -0.0467, "mean_absolute_difference_as_percent_of_the_mean_size": 25.9, "mean_absolute_difference_in_changes_between_members_as_percent_of_their_mean_size": 10.7}}}, {"quantity": "the reaction energy of the ligand's uptake, to the lowest adsorbed product found, in eV", "methods_and_checks": ["Plane-wave PAW DFT on slabs in the DFT code, with no zero-point terms. A learned potential proposed the structures, r²SCAN+rVV10 converged them, and any other method is a single point on those. This sort of step hasn't been checked against measurements. In a related check of 14 measured bonds of H, O, Cl and I atoms to metals, r²SCAN+rVV10 overbound by a mean 12% (28% in the four with a halogen), where RPBE erred by 5%. RPBE has no dispersion term, so can put a state that dispersion binds, as it does a large adsorbed molecule, far too high. The methods' agreement is therefore also counted without it."], "members": [{"member": "F", "note": "Its own record lists a doubt.", "r²SCAN+rVV10": -0.39, "rev-vdW-DF2": -0.41, "RPBE": -0.41}, {"member": "Cl", "note": "Its own record lists a doubt.", "r²SCAN+rVV10": -0.42, "rev-vdW-DF2": -0.52, "RPBE": -0.74}, {"member": "Br", "note": "Its own record lists a doubt.", "r²SCAN+rVV10": -0.27, "rev-vdW-DF2": -0.36, "RPBE": -0.58}], "agreement": {"margin": 0.03, "all methods but RPBE": {"on_each_member's_sign": {"agree": 3, "disagree": 0}, "on_each_pair's_order": {"agree": 2, "disagree": 0, "too_close_to_tell": 1}}, "all methods": {"on_each_member's_sign": {"agree": 3, "disagree": 0}, "on_each_pair's_order": {"agree": 1, "disagree": 1, "too_close_to_tell": 1}}, "rev-vdW-DF2 against r²SCAN+rVV10": {"on_each_member's_sign": {"agree": 3, "disagree": 0}, "on_each_pair's_order": {"agree": 2, "disagree": 0, "too_close_to_tell": 1}, "mean_difference": -0.07, "mean_absolute_difference_as_percent_of_the_mean_size": 19.4, "mean_absolute_difference_in_changes_between_members_as_percent_of_their_mean_size": 53.3}, "RPBE against r²SCAN+rVV10": {"on_each_member's_sign": {"agree": 3, "disagree": 0}, "on_each_pair's_order": {"agree": 1, "disagree": 1, "too_close_to_tell": 1}, "mean_difference": -0.217, "mean_absolute_difference_as_percent_of_the_mean_size": 60.2, "mean_absolute_difference_in_changes_between_members_as_percent_of_their_mean_size": 200.0}}}, {"quantity": "the desorption energy of the lowest adsorbed product found, in eV", "methods_and_checks": ["Plane-wave PAW DFT on slabs in the DFT code, with no zero-point terms. A learned potential proposed the structures, r²SCAN+rVV10 converged them, and any other method is a single point on those. This sort of step hasn't been checked against measurements. In a related check of 14 measured bonds of H, O, Cl and I atoms to metals, r²SCAN+rVV10 overbound by a mean 12% (28% in the four with a halogen), where RPBE erred by 5%. RPBE has no dispersion term, so can put a state that dispersion binds, as it does a large adsorbed molecule, far too high. The methods' agreement is therefore also counted without it."], "members": [{"member": "F", "note": "Its own record lists a doubt.", "r²SCAN+rVV10": 2.94, "rev-vdW-DF2": 2.44, "RPBE": 1.48}, {"member": "Cl", "note": "Its own record lists a doubt.", "r²SCAN+rVV10": 2.99, "rev-vdW-DF2": 2.47, "RPBE": 1.26}, {"member": "Br", "note": "Its own record lists a doubt.", "r²SCAN+rVV10": 3.06, "rev-vdW-DF2": 2.51, "RPBE": 1.22}], "agreement": {"margin": 0.03, "all methods but RPBE": {"on_each_member's_sign": {"agree": 3, "disagree": 0}, "on_each_pair's_order": {"agree": 2, "disagree": 0, "too_close_to_tell": 1}}, "all methods": {"on_each_member's_sign": {"agree": 3, "disagree": 0}, "on_each_pair's_order": {"agree": 0, "disagree": 3}}, "rev-vdW-DF2 against r²SCAN+rVV10": {"on_each_member's_sign": {"agree": 3, "disagree": 0}, "on_each_pair's_order": {"agree": 2, "disagree": 0, "too_close_to_tell": 1}, "mean_difference": -0.523, "mean_absolute_difference_as_percent_of_the_mean_size": 17.5, "mean_absolute_difference_in_changes_between_members_as_percent_of_their_mean_size": 41.7}, "RPBE against r²SCAN+rVV10": {"on_each_member's_sign": {"agree": 3, "disagree": 0}, "on_each_pair's_order": {"agree": 0, "disagree": 3}, "mean_difference": -1.68, "mean_absolute_difference_as_percent_of_the_mean_size": 56.0, "mean_absolute_difference_in_changes_between_members_as_percent_of_their_mean_size": 316.7}}}, {"quantity": "the reaction energy, to the product in the gas, in eV", "methods_and_checks": ["Plane-wave PAW DFT on slabs in the DFT code, with no zero-point terms. A learned potential proposed the structures, r²SCAN+rVV10 converged them, and any other method is a single point on those. This sort of step hasn't been checked against measurements. In a related check of 14 measured bonds of H, O, Cl and I atoms to metals, r²SCAN+rVV10 overbound by a mean 12% (28% in the four with a halogen), where RPBE erred by 5%. RPBE has no dispersion term, so can put a state that dispersion binds, as it does a large adsorbed molecule, far too high. The methods' agreement is therefore also counted without it."], "members": [{"member": "F", "note": "Its own record lists a doubt.", "r²SCAN+rVV10": 2.55, "rev-vdW-DF2": 2.02, "RPBE": 1.07}, {"member": "Cl", "note": "Its own record lists a doubt.", "r²SCAN+rVV10": 2.56, "rev-vdW-DF2": 1.95, "RPBE": 0.51}, {"member": "Br", "note": "Its own record lists a doubt.", "r²SCAN+rVV10": 2.79, "rev-vdW-DF2": 2.15, "RPBE": 0.64}], "agreement": {"margin": 0.03, "all methods but RPBE": {"on_each_member's_sign": {"agree": 3, "disagree": 0}, "on_each_pair's_order": {"agree": 2, "disagree": 0, "too_close_to_tell": 1}}, "all methods": {"on_each_member's_sign": {"agree": 3, "disagree": 0}, "on_each_pair's_order": {"agree": 1, "disagree": 1, "too_close_to_tell": 1}}, "rev-vdW-DF2 against r²SCAN+rVV10": {"on_each_member's_sign": {"agree": 3, "disagree": 0}, "on_each_pair's_order": {"agree": 2, "disagree": 0, "too_close_to_tell": 1}, "mean_difference": -0.593, "mean_absolute_difference_as_percent_of_the_mean_size": 22.5, "mean_absolute_difference_in_changes_between_members_as_percent_of_their_mean_size": 45.8}, "RPBE against r²SCAN+rVV10": {"on_each_member's_sign": {"agree": 3, "disagree": 0}, "on_each_pair's_order": {"agree": 1, "disagree": 1, "too_close_to_tell": 1}, "mean_difference": -1.89, "mean_absolute_difference_as_percent_of_the_mean_size": 71.9, "mean_absolute_difference_in_changes_between_members_as_percent_of_their_mean_size": 279.2}}}]}